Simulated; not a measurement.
{"formula": "Ta3Cr8Ga", "space_group": "P3m1", "property": "optical response and colour of a metal", "method": {"name": "r²SCAN", "program": "dft", "known_error": "In our tests on 21 metals, its reflectance near 633 nm missed the measured one by 4 percentage points in the median, but by 19 to 28 in copper, TiN and AuAl₂, and in an earlier test by 38 in VN."}, "notes": ["The spectrum is that of independent particles, without local fields or spin–orbit coupling. The free electrons' damping isn't calculated, but taken as 0.1 eV. The transitions between bands are smeared by 0.1 eV, and their lifetimes, which would smooth peaks and dips, are left out.", "A reflectance is a flat surface's at normal incidence, and the colour is that of its mirror reflection in daylight. They and ε are means over polarisations. The film is free-standing and has that mean ε, and the sunlight is AM1.5G. The sphere is far smaller than the wavelength, and a value for a range is a mean over photon energy.", "The lowest plasmon is taken as the first energy at which ε₁ rises through zero with an ε₂ under 2, or under 5 if that zero is sharp. The strongest peak of energy loss can lie far higher. Over 8 eV ε₁ often grazes zero, so the plasmon can be many eV wide, and another zero could have counted. Its energy hasn't been tested against measurement.", "The remaining notes are on the crystal's structure and ground state.", "r²SCAN puts the magnetic metals Cr, Fe and Co too low in energy beside many of their compounds, so one that has been made can seem unstable, most of all where that element is among its competing phases."], "values": {"unscreened_plasma_energy_of_free_electrons_eV": 2.8, "least_unscreened_plasma_energy_over_polarisations_eV": 2.37, "polarisation_of_plasmon_and_onset": "across c", "lowest_plasmon_eV": 21.19, "interband_onset_eV": null, "reflectance_percent": {"450 nm": 62, "550 nm": 61, "633 nm": 59, "650 nm": 59}, "permittivity_at_633_nm": {"ε1": 8.5, "ε2": 35}, "interband_ε2": {"0.5 eV": 85, "0.75 eV": 58, "1 eV": 55, "1.25 eV": 43, "1.5 eV": 36, "2 eV": 34, "3 eV": 25, "5 eV": 12}, "colour_CIELAB": {"L*": 82, "a*": -1, "b*": -1, "C*": 1}, "sunlight_absorbed_by_an_opaque_piece_percent": 38, "daylight_through_a_10_nm_film_percent": 12, "width_of_hyperbolic_range_eV": 0.0, "absorption_of_a_small_sphere_in_water_um2_per_um3": {"400 to 700 nm": 8.3, "700 to 1350 nm": 3.2}, "mean_interband_ε2_from_800_to_2500_nm": 54}, "structure": {"cell": {"a": 4.83, "c": 7.943}, "sites": [["Ta", "1a", 0, 0, 0], ["Ta", "1a", 0, 0, 0.3802], ["Ta", "1b", "1/3", "2/3", 0.5046], ["Cr", "1c", "2/3", "1/3", 0.4421], ["Cr", "1c", "2/3", "1/3", 0.942], ["Cr", "3d", 0.496, 0.504, 0.1899], ["Cr", "3d", 0.8358, 0.1642, 0.6928], ["Ga", "1b", "1/3", "2/3", 0.8768]], "relaxed_in": "r²SCAN", "starting_structure": "a calculated one, made by putting other elements into a structure from the Materials Project or the Crystallography Open Database and relaxing it with the learned potential PET-OMat"}, "ground_state": {"method": "r²SCAN", "program": "dft", "energy_above_hull_meV_per_atom": 193, "magnetic_order": "none"}, "notes_on_the_results": {"notes": ["The free electrons' plasma energy is 2.80 eV (3.0 across c and 2.4 along c). The plasmon is given for light polarised across c, where the crystal conducts best. That polarisation's ε₁ first rises through zero at 0.30 eV, but with an ε₂ of 104 that is too damped to count as a plasmon. The lowest zero that is sharp, or has little loss, is the plasmon at 21.19 eV.", "For light polarised across c, the ε₂ of the transitions between bands is already over 1 at 0.3 eV, the lowest energy that is looked at, so no onset is given. A clear window, in which it stays under 1 just above the plasmon, is looked for only where the plasmon lies under 5 eV.", "At 633 nm, depending on the polarisation, it reflects 60% across c and 58% along c, a contrast of 2 points.", "The absorption of a small sphere of it in water has no strong, clear peak between 0.5 and 5 eV, but rises to 41 μm² per μm³ by 5 eV. The sphere's plasmon needs ε₁ near −3.5 and a small ε₂.", "From 2.52 eV to 2.63 eV, ε₁ is negative for one polarisation and positive for another, and that is the widest of several such stretches. But to count as hyperbolic it has to be larger in size than ε₂ in both, and no such range is 0.05 eV wide. Within that stretch it comes nearest at 2.58 eV, where ε is 1.2 + 32i across c and −1.5 + 33i along c."]}, "run_times": {"this_property": ["r²SCAN single point with independent-particle optics (12 atoms, 450 k-points, 189 bands, k·p interpolation between the k-points): 3.1 min on 4 vCPUs (AMD EPYC)."]}}